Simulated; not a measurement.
{"formula": "GdPdBi", "space_group": "F-43m", "property": "the elastic constants, and the bulk, shear and Young's moduli", "method": {"name": "small strains, starting from the crystal as relaxed in RPBE", "program": "our DFT code", "run_in": "RPBE", "as_run": ["Our DFT code strained the relaxed crystal, in RPBE."], "in_general": "The cell is strained slightly along each independent direction, its atoms are relaxed, and the elastic constants are read from the stresses, in the ground state's own method and magnetic order. The moduli are Hill's means for a dense polycrystal at 0 K. They say how a perfect crystal gives at first, and nothing of when it yields or breaks. Our DFT code, VASP or ABINIT gives the forces and stresses, and our own scripts fit the constants to them. Outside our DFT code they also relax the atoms, and they correct VASP's stress for its cutoff."}, "notes": ["Our DFT code strained the relaxed crystal, in RPBE."], "values": {"bulk_modulus_in_GPa": 67, "shear_modulus_in_GPa": 32, "Young's_modulus_in_GPa": 83}, "structure": {"cell": {"a": 6.848}, "sites": [["Gd", "4a", 0, 0, 0], ["Pd", "4c", 0.25, 0.25, 0.25], ["Bi", "4b", 0.5, 0.5, 0.5]], "relaxed_in": "RPBE", "starting_structure": "a calculated one from the Materials Project"}, "notes_on_the_results": {"notes": ["Elastic constants in GPa (atoms relaxed under strains of about 2%, averaged over magnetic domains): C₁₁ = 109, C₁₂ = 46.4, C₄₄ = 32.9.", "A polycrystal, by Hill's mean: bulk modulus 67.3 GPa, shear modulus 32.2 GPa, Young's modulus 83.3 GPa, Poisson's ratio 0.29."]}, "run_times": {"this_calculation": ["Our DFT code, RPBE relaxation in a fixed cell for the elastic constants, 5 runs (6 atoms, 14×14×14 k-mesh, spin-polarised): from 26 s (1 step) to 4.7 min (3 steps) on 16 vCPUs, summing to 14 min."]}}